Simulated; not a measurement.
{"formula": "Rb2Au3Tl", "space_group": "Pmma", "property": "Seebeck coefficient against doping and temperature", "of": {"carriers": "electrons"}, "method": {"name": "Boltzmann equation at a constant relaxation time, on r²SCAN's bands with spin–orbit coupling", "program": "The DFT code and BoltzTraP2 26.3.1", "known_error": "In our tests on six undoped semimetals at 300 K, it had the wrong sign in four, and missed the measured coefficients by 9 to 177 μV/K. In later tests with the DFT code on ScAs and WSi₂, whose bands overlap by over 1 eV, it had the right signs, and missed their small coefficients by up to 7 μV/K. Our only test on a doped crystal whose bands overlap by over 0.1 eV in r²SCAN was Cu₃SbSe₄, which is really a semiconductor, and there it missed measured coefficients by up to 340 μV/K. Our checks add no k-points between the lines that a note describes, so a value can occasionally be off by several times what they show, above all where many bands cross near an edge, as in a supercell."}, "notes": ["Each mass is that of one parabolic band with as many electrons and the same conductivity or Seebeck coefficient. Those are of the electrons alone, and count the undoped crystal's own among them.", "The values without an axis are for grains of all orientations side by side.", "While one sign of carrier conducts, the coefficient depends on how the relaxation time changes with energy, and not on its length. The second set of values has scattering in proportion to the density of states, which in doped crystals missed measurements by more, nearly always falling short, and sometimes had the wrong sign. Among undoped semimetals it had the measured sign in CoSi, NbP, NbAs, TaAs and ScAs, but on r²SCAN's bands not in Fe₂VAl.", "Doping only moves the Fermi level in the static crystal's bands, which is crude at 10²¹ per cm³. Phonon drag and polarons are left out, and whether the crystal can be so doped or so heated isn't calculated."], "caution": "Some of these results are doubtful; see the notes after them.", "values": {"net_doping_per_cm3": [1e+18, 1e+19, 1e+20, 1e+21], "seebeck_coefficient_microvolt_per_K": {"300 K": [0, 0, -2, -21], "600 K": [-6, -6, -11, -39], "900 K": [-14, -15, -20, -50]}, "seebeck_coefficient_with_scattering_by_density_of_states_microvolt_per_K": {"300 K": [0, 0, 0, 14], "600 K": [-8, -8, -8, 9], "900 K": [-10, -10, -10, 6]}, "seebeck_coefficient_by_axis_microvolt_per_K": {"a": {"300 K": [22, 22, 26, -23], "600 K": [38, 38, 37, -40], "900 K": [45, 45, 41, -42]}, "b": {"300 K": [-24, -24, -27, -22], "600 K": [-48, -48, -51, -41], "900 K": [-68, -68, -70, -55]}, "c": {"300 K": [-9, -10, -14, -19], "600 K": [-26, -26, -30, -36], "900 K": [-43, -43, -46, -50]}}, "conductivity_over_relaxation_time_1e18_per_ohm_m_s": {"300 K": [44, 44, 44, 78], "600 K": [46, 46, 46, 76], "900 K": [49, 49, 50, 74]}, "conductivity_over_relaxation_time_by_axis_1e18_per_ohm_m_s": {"a": {"300 K": [59, 58, 53, 53], "600 K": [59, 58, 54, 53], "900 K": [62, 61, 58, 56]}, "b": {"300 K": [39, 39, 43, 110], "600 K": [42, 43, 46, 100], "900 K": [46, 46, 50, 98]}, "c": {"300 K": [35, 35, 37, 73], "600 K": [37, 37, 39, 71], "900 K": [39, 39, 41, 69]}}, "undoped_seebeck_coefficient_microvolt_per_K": {"300 K": 0, "600 K": -5, "900 K": -14}, "undoped_seebeck_coefficient_with_scattering_by_density_of_states_microvolt_per_K": {"300 K": 0, "600 K": -8, "900 K": -10}, "undoped_seebeck_coefficient_by_axis_microvolt_per_K": {"a": {"300 K": 22, "600 K": 38, "900 K": 45}, "b": {"300 K": -23, "600 K": -48, "900 K": -68}, "c": {"300 K": -9, "600 K": -26, "900 K": -43}}, "undoped_conductivity_over_relaxation_time_1e18_per_ohm_m_s": {"300 K": 44, "600 K": 46, "900 K": 49}, "undoped_conductivity_over_relaxation_time_by_axis_1e18_per_ohm_m_s": {"a": {"300 K": 59, "600 K": 59, "900 K": 62}, "b": {"300 K": 39, "600 K": 42, "900 K": 46}, "c": {"300 K": 35, "600 K": 37, "900 K": 39}}, "undoped_carriers_of_each_sign_per_cm3": {"300 K": 1.7e+20, "600 K": 2e+20, "900 K": 2.6e+20}, "fermi_level_above_the_conduction_band_bottom_eV": {"300 K": [0.22, 0.23, 0.25, 0.5], "600 K": [0.22, 0.23, 0.25, 0.48], "900 K": [0.22, 0.23, 0.25, 0.46]}, "conductivity_mass_in_electron_masses": {"300 K": [0.24, 0.24, 0.25, 0.36], "600 K": [0.26, 0.26, 0.27, 0.38], "900 K": [0.29, 0.29, 0.3, 0.41]}, "seebeck_mass_in_electron_masses": {"300 K": [0.53, 0.53, 0.58, 0.72], "600 K": [0.58, 0.58, 0.61, 0.75], "900 K": [0.63, 0.64, 0.65, 0.76]}, "highest_power_factor_over_relaxation_time_1e10_W_per_m_K2_s": {"300 K": 3.7, "600 K": 11, "900 K": 19}, "doping_at_that_power_factor_per_cm3": {"300 K": 8e+20, "600 K": 1e+21, "900 K": 1e+21}, "seebeck_coefficient_at_that_power_factor_microvolt_per_K": {"300 K": -23, "600 K": -39, "900 K": -50}, "overlap_of_these_bands_eV": 0.42}, "structure": {"cell": {"a": 5.719, "b": 6.833, "c": 9.123}, "sites": [["Rb", "2e", 0.25, 0, 0.3709], ["Rb", "2f", 0.25, 0.5, 0.1317], ["Au", "2a", 0, 0, 0], ["Au", "4k", 0.25, 0.2087, 0.7849], ["Tl", "2f", 0.25, 0.5, 0.5736]], "relaxed_in": "r²SCAN", "starting_structure": "a measured one from the Crystallography Open Database"}, "ground_state": {"method": "r²SCAN", "program": "dft", "energy_above_hull_meV_per_atom": 0, "magnetic_order": "none"}, "notes_on_the_results": {"notes": ["The undoped crystal's own electrons and holes change the coefficient by 10 μV/K or more up to 10²⁰ per cm³ at 300 K, up to 10²⁰ at 600 K and up to 10²¹ at 900 K, and the second set's often at heavier doping and lower temperature too. Those values hang on the overlap, and on giving electrons and holes the same relaxation time. r²SCAN can close a real gap. HSE06 gives these bands no gap.", "The bands have an overlap of 0.42 eV, against an overlap of 0.53 eV without spin–orbit coupling. A narrow gap or an overlap can change much with the method, and these results with it.", "Within 0.3 eV of their bottom, the conduction bands have minima at a point near k = (0.44, 0, 0.5) (2 valleys), at the zone-boundary point k = (0, 0.5, 0.5) (one valley, 0.21 eV higher) and at Γ (one valley, 0.28 eV higher). Here k is in the reciprocal axes of the conventional cell. Valleys with a barrier of under 15 meV between them count as one. Where two bands cross, the interpolation can make the crossing look like a valley.", "The sums count the calculated bands' states within 1.2 eV of the band edges, with BoltzTraP2's limit on the Fermi function's argument (fd._FD_XMAX) set to 60. For the second set, our script finds the mean squared velocity at each energy in bins of 0.005 meV, on up to eight randomly shifted k-meshes.", "BoltzTraP2 interpolated the bands from 1,894 k-points that symmetry leaves distinct, and misses further points near the edges by about 1 meV. The crystal's lattice planes lie up to 9.1 Å apart, so each k-point near a band edge was put on a line of 12 across the zone, at right angles to those planes. As a check, the sums were repeated with lines of half as many, and with a Fourier series that is smoother from one line to the next, and on a coarser mesh of the interpolated bands, each time with other random shifts. That changes the given tables of Seebeck coefficients and conductivities by 1% or less, with a coefficient's size taken as at least 86 μV/K and at most 500.", "If the real crystal has a gap, even HSE06 may leave it too narrow or closed, since the structure was relaxed without one, which can move the bonds that set it.", "The undoped values hang on the overlap, and the coefficient above all on the assumption that electrons and holes have the same relaxation time.", "The highest power factor is sought among the dopings of 10¹⁷ to 10²¹ per cm³ that give the coefficient the carriers' own sign, and leave the Fermi level within 0.5 eV of the overlap. At 600 and 900 K it is still rising at one of those limits. At 300, 600 and 900 K its coefficient is under 100 μV/K in size, so the carriers' own conduction of heat would leave a poor thermoelectric."]}, "run_times": {"this_property": ["r²SCAN+SOC single point with band energies, 6 runs (12 atoms, 160 k-points): from 35 s (bands at 30 k-points) to 2.1 min (bands at 130 k-points) on 16 vCPUs, summing to 7.1 min.", "r²SCAN+SOC single point with band energies, 6 runs (12 atoms, 160 k-points): from 2.8 min to 4.1 min (both of those: bands at 203 k-points) on 16 vCPUs (Intel Xeon), summing to 21 min.", "BoltzTraP2, band interpolation and Boltzmann transport, 4 runs (12 atoms, 9 bands): from 33 s to 70 s (both of those: 1,894 irreducible k-points) on 4 vCPUs (AMD EPYC), summing to 3.5 min.", "BoltzTraP2, band interpolation and search for valleys (12 atoms, 9 bands, 683 irreducible k-points): 12 s on 4 vCPUs (AMD EPYC).", "Together these used 7.8 vCPU-hours."]}}